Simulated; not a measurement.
{"material": "amorphous Al₈₆La₈Y₆ oxynitride with 30% N", "family": "amorphous high-κ oxides", "design": {"base": "Al", "second": "Y", "second_percent": 6, "third": "La", "third_percent": 8, "fourth": null, "fourth_percent": 0, "nitrogen": 30}, "nominal_atomic_percent": {"Al": 37.32, "La": 3.47, "N": 16.98, "O": 39.62, "Y": 2.6}, "method": "One cell of this glass, which learned potentials quenched from the melt and DFT then relaxed. One cell's values scatter about the glass's. Springs kept the hot anions from pairing. So fast a quench leaves more disorder than a real glass has, and the composition may really crystallise or unmix. VASP then calculated the cells in r²SCAN+rVV10 at one k-point, without spin. A cell counts as relaxed if no force is over 0.15 eV/Å. A learned potential proposes how the ions follow a strain or a field, and directions in which it slides are pinned. That can leave one cell's modulus a fifth too high. The moduli are Voigt's averages, an upper bound. Neighbours are counted within 1.32 times the cation's usual distance to its three nearest anions, and their means are over the cations. The mean bond length averages each kind of bond's median. The formation energy is from the elements' crystals and molecules, whose runs had their own cutoff and k-meshes, with no correction. The electrons' responses are plain r²SCAN's. The spectrum is of independent electrons on a finer mesh, with the empty bands raised by HSE06's shift. Tauc's line is fitted where α is 30,000 to 200,000 per cm, and no gap is given where it ends well below the cells' lowest transitions. The index is at 633 nm, from ε∞ in a finite field, with that spectrum's dispersion.", "check_against_measurements": {"summary": "Against measurements on dense films and bulk glasses of oxides and oxynitrides, this method's mean error, and its root-mean-square error in a change, were: density 1% low and 5% (45 cases); Young's modulus 18% low and 21% (29 cases); index 1% high and 3% (34 cases); dielectric constant κ 3% low and 37% (76 cases); Tauc gap 13% low and 23% (31 cases, and 1 with no value). Over amorphous materials of all sorts, they were 1% high and 2% for 50 bond lengths, and 1% high and 13% for 53 coordination numbers. No formation energy or thermal conductivity was compared.", "properties": {"density": {"bar": "met", "least_change_taken_as_resolved": "12%"}, "Young's modulus": {"bar": "missed, with an error in a change of 21% (23% among films), against a bar of 11% and 64% for predicting no change", "least_change_taken_as_resolved": "26%"}, "refractive index": {"bar": "missed, with an error in a change of 4.1% among films, against a bar of 3.5% and 19% for predicting no change", "least_change_taken_as_resolved": "7%"}, "dielectric constant κ": {"bar": "missed, with an error in a change of 37% (45% among films), against a bar of 15% and 90% for predicting no change", "least_change_taken_as_resolved": "57%"}, "Tauc gap": {"bar": "missed, with an error in a change of 23%, against a bar of 9% and 39% for predicting no change", "least_change_taken_as_resolved": "26%"}, "mean bond length": {"bar": "missed, with an error in a change of 2.7% among films, against a bar of 2% and 22% for predicting no change", "least_change_taken_as_resolved": "4%"}, "mean coordination number": {"bar": "missed, with an error in a change of 13% (15% among films), against a bar of 10% and 69% for predicting no change", "least_change_taken_as_resolved": "17%"}}}, "atoms_in_the_cell": {"Al": 37, "La": 4, "N": 17, "O": 39, "Y": 2}, "density_g_per_cm3": 3.664, "youngs_modulus_gpa": 167.772, "mean_coordination": 4.558, "mean_bond_length_angstrom": 1.967, "formation_energy_ev_per_atom": -2.697, "static_dielectric_constant": 10.779, "refractive_index": 1.88, "tauc_gap_ev": 4.67, "bulk_modulus_gpa": 124.839, "shear_modulus_gpa": 65.74, "electronic_dielectric_constant": 3.448, "hse06_gap_between_levels_at_gamma_ev": 4.335, "failures": [], "structure_from_the_learned_potential": {"cubic_cell_side_angstrom": 10.56, "positions_angstrom": {"Al": [[9.013, 0.926, 6.851], [9.645, 4.423, 2.864], [3.496, 9.741, 9.551], [6.485, 10.504, 2.619], [0.928, 8.748, 0.927], [1.245, 1.581, 4.867], [1.477, 8.926, 3.898], [9.702, 6.628, 0.457], [4.468, 6.421, 0.127], [3.219, 3.326, 2.925], [1.015, 10.411, 8.428], [2.587, 6.751, 6.514], [7.143, 5.182, 1.326], [7.953, 8.78, 7.652], [3.807, 0.228, 4.27], [3.616, 0.968, 7.057], [10.114, 3.73, 5.818], [0.272, 8.259, 5.937], [8.651, 1.854, 4.031], [10.127, 6.828, 8.136], [7.058, 3.243, 6.428], [2.271, 3.633, 7.013], [1.66, 5.638, 1.315], [8.611, 9.468, 4.531], [6.31, 0.819, 8.198], [4.591, 4.997, 5.295], [5.616, 6.387, 7.583], [5.728, 2.641, 3.582], [5.993, 10.032, 10.231], [4.463, 5.831, 2.797], [3.978, 9.016, 1.964], [2.193, 6.768, 9.496], [8.052, 8.159, 1.886], [2.579, 3.562, 10.19], [4.754, 1.471, 0.912], [7.925, 2.353, 1.274], [1.6, 5.584, 4.401]], "La": [[0.804, 1.616, 1.405], [5.488, 3.636, 9.093], [9.487, 3.274, 9.068], [7.99, 6.03, 5.057]], "N": [[2.781, 5.007, 5.869], [1.054, 10.035, 10.255], [7.662, 2.01, 7.664], [4.332, 10.202, 0.619], [2.87, 5.368, 10.443], [3.368, 2.648, 1.06], [4.808, 4.172, 3.662], [9.255, 2.667, 2.544], [2.566, 5.299, 2.832], [10.417, 4.921, 4.454], [4.972, 9.666, 3.394], [1.738, 7.47, 5.027], [9.73, 8.44, 1.296], [8.196, 9.895, 6.239], [6.288, 1.708, 2.051], [5.851, 4.727, 6.682], [9.969, 1.828, 5.385]], "O": [[5.024, 6.6, 4.412], [4.119, 10.292, 5.914], [7.376, 9.962, 8.955], [8.046, 0.224, 3.512], [3.445, 7.942, 9.744], [5.41, 5.285, 1.252], [9.26, 8.249, 8.728], [1.069, 7.098, 0.276], [2.004, 0.036, 4.244], [5.072, 9.901, 8.641], [7.948, 5.083, 2.902], [1.412, 6.742, 7.939], [10.109, 0.815, 8.259], [7.037, 9.51, 1.151], [9.659, 7.064, 6.456], [9.736, 5.742, 9.431], [10.323, 9.078, 4.401], [7.889, 6.705, 0.853], [0.901, 9.332, 7.088], [10.442, 5.326, 1.534], [0.893, 3.108, 10.324], [6.844, 7.532, 6.987], [5.504, 6.058, 9.275], [4.344, 7.347, 1.682], [9.007, 1.47, 0.207], [7.091, 2.546, 4.752], [2.125, 8.878, 2.258], [2.714, 0.346, 8.419], [5.916, 1.376, 9.983], [4.198, 7.258, 6.954], [2.374, 1.989, 6.218], [8.551, 4.245, 6.449], [7.728, 8.162, 3.658], [5.085, 1.84, 7.374], [0.544, 3.796, 7.269], [1.635, 2.591, 3.461], [7.56, 3.816, 0.273], [4.152, 1.809, 3.765], [3.167, 3.407, 8.524]], "Y": [[9.242, 9.998, 10.166], [5.356, 8.535, 5.449]]}}, "structure_relaxed_by_dft": {"cubic_cell_side_angstrom": 10.554, "positions_angstrom": {"Al": [[9.008, 0.925, 6.852], [9.634, 4.424, 2.863], [3.504, 9.73, 9.537], [6.481, 10.497, 2.627], [0.928, 8.731, 0.921], [1.243, 1.579, 4.865], [1.472, 8.915, 3.892], [9.689, 6.634, 0.446], [4.469, 6.417, 0.123], [3.217, 3.33, 2.915], [1.018, 10.417, 8.429], [2.581, 6.736, 6.508], [7.138, 5.185, 1.319], [7.95, 8.766, 7.655], [3.804, 0.232, 4.265], [3.614, 0.973, 7.059], [10.104, 3.735, 5.816], [0.276, 8.259, 5.939], [8.641, 1.855, 4.035], [10.116, 6.802, 8.128], [7.044, 3.237, 6.431], [2.267, 3.632, 7.009], [1.645, 5.628, 1.299], [8.608, 9.462, 4.534], [6.306, 0.815, 8.193], [4.589, 4.993, 5.287], [5.614, 6.382, 7.577], [5.724, 2.644, 3.576], [5.996, 10.021, 10.223], [4.461, 5.826, 2.788], [3.979, 9.007, 1.963], [2.194, 6.766, 9.481], [8.046, 8.157, 1.889], [2.582, 3.565, 10.19], [4.754, 1.463, 0.918], [7.922, 2.348, 1.272], [1.593, 5.578, 4.389]], "La": [[0.79, 1.611, 1.408], [5.482, 3.626, 9.103], [9.482, 3.273, 9.062], [7.965, 6.021, 5.063]], "N": [[2.777, 4.998, 5.857], [1.052, 10.028, 10.251], [7.658, 2.007, 7.662], [4.334, 10.195, 0.614], [2.876, 5.37, 10.431], [3.383, 2.657, 1.051], [4.805, 4.175, 3.654], [9.251, 2.664, 2.546], [2.562, 5.297, 2.817], [10.4, 4.921, 4.453], [4.969, 9.662, 3.393], [1.735, 7.465, 5.023], [9.728, 8.438, 1.307], [8.202, 9.885, 6.247], [6.292, 1.71, 2.052], [5.853, 4.73, 6.672], [9.962, 1.825, 5.384]], "O": [[5.038, 6.599, 4.405], [4.116, 10.294, 5.91], [7.375, 9.955, 8.949], [8.037, 0.225, 3.524], [3.448, 7.937, 9.734], [5.406, 5.272, 1.244], [9.25, 8.22, 8.735], [1.051, 7.086, 0.253], [2.0, 0.036, 4.23], [5.073, 9.907, 8.624], [7.93, 5.072, 2.901], [1.403, 6.725, 7.929], [10.106, 0.826, 8.257], [7.035, 9.511, 1.152], [9.652, 7.062, 6.45], [9.71, 5.72, 9.423], [10.32, 9.083, 4.402], [7.877, 6.71, 0.85], [0.902, 9.333, 7.093], [10.422, 5.338, 1.536], [0.891, 3.141, 10.352], [6.837, 7.531, 6.99], [5.514, 6.055, 9.271], [4.359, 7.342, 1.676], [9.017, 1.468, 0.217], [7.083, 2.546, 4.752], [2.125, 8.86, 2.249], [2.714, 0.352, 8.422], [5.923, 1.372, 9.985], [4.192, 7.243, 6.948], [2.377, 1.993, 6.209], [8.544, 4.233, 6.463], [7.728, 8.155, 3.664], [5.084, 1.85, 7.378], [0.542, 3.798, 7.264], [1.635, 2.587, 3.457], [7.563, 3.814, 0.273], [4.151, 1.81, 3.754], [3.158, 3.401, 8.52]], "Y": [[9.238, 9.989, 10.159], [5.352, 8.531, 5.449]]}}, "run_times": ["melt and quench on the learned potential PET-MAD-S 1.6 (with VASP's single points, to correct its pressure), 6 runs (97 to 99 atoms): 5,073 to 7,346 s each on 4 vCPUs (AMD EPYC).", "r²SCAN+rVV10 relaxation in VASP, 6 runs (97 to 99 atoms): 281 to 926 s each on 16 vCPUs (AMD EPYC, Intel Xeon).", "r²SCAN response to a field in VASP, 4 runs (97 to 99 atoms): 884 to 2,112 s each on 16 vCPUs (AMD EPYC, Intel Xeon).", "r²SCAN+rVV10 force constants in VASP, 4 runs (97 to 99 atoms): 422 to 762 s each on 16 vCPUs (AMD EPYC, Intel Xeon).", "r²SCAN+rVV10 elastic constants in VASP, 6 runs (97 to 99 atoms): 545 to 1,176 s each on 16 vCPUs (AMD EPYC, Intel Xeon).", "HSE06 levels in VASP, 4 runs (97 to 99 atoms): 128 to 179 s each on 16 vCPUs (AMD EPYC, Intel Xeon).", "r²SCAN optical spectrum in VASP, 4 runs (97 to 99 atoms): 597 to 757 s each on 16 vCPUs (AMD EPYC, Intel Xeon)."]}